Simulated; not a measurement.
{"formula": "TlSrYCl6", "space_group": "P-31c", "property": "electric field gradients and quadrupole couplings", "method": {"name": "r²SCAN+rVV10", "program": "dft", "known_error": "In our tests on 74 crystals, 83 quadrupole couplings of various elements lay typically 10% from the measured ones, and within 25% four times in five, though small ones can be far off."}, "notes": ["The gradients are for atoms at rest. Vzz is the tensor's principal value of largest size. A coupling is the size of eQVzz/h, for the isotope's tabulated quadrupole moment Q (Stone, IAEA, INDC(NDS)-0833, 2021).", "Spin–orbit coupling is left out, which can move the gradients at and beside Tl. In our tests it moved some heavy elements' by next to nothing, and Bi's in Bi₂Se₃ by over half.", "We haven't compared a gradient at Tl with measurement, so the known error doesn't cover it.", "The remaining notes are on the crystal's structure and ground state.", "The gap of a halide in r²SCAN+rVV10 is typically 25 to 35% too narrow, by our tests.", "With spin–orbit coupling a gap in r²SCAN+rVV10 is usually too narrow, so it needn't be nearer the real one than the gap without."], "caution": "Some of these results are doubtful; see the notes after them.", "values": {"sites": {"Tl": {"Vzz_1e21_V_per_m2": 2.49, "asymmetry": 0.0}, "Sr": {"Vzz_1e21_V_per_m2": 2.41, "asymmetry": 0.0, "isotope": "87Sr", "quadrupole_coupling_size_MHz": 17.8, "highest_NQR_line_MHz": 2.97}, "Y": {"Vzz_1e21_V_per_m2": 0.57, "asymmetry": 0.0}, "Cl": {"Vzz_1e21_V_per_m2": -3.41, "asymmetry": 0.89, "Vzz_axis": "at 83° to its shortest bond (to Y)", "isotope": "35Cl", "quadrupole_coupling_size_MHz": 6.74, "highest_NQR_line_MHz": 3.79}}}, "structure": {"cell": {"a": 7.312, "c": 12.615}, "sites": [["Tl", "2b", 0, 0, 0], ["Sr", "2c", "1/3", "2/3", 0.25], ["Y", "2d", "2/3", "1/3", 0.25], ["Cl", "12i", 0.025, 0.3823, 0.6307]], "relaxed_in": "r²SCAN+rVV10", "starting_structure": "a calculated one from the Alexandria database"}, "ground_state": {"method": "r²SCAN+rVV10", "program": "dft", "energy_above_hull_meV_per_atom": 61, "magnetic_order": "none"}, "notes_on_the_results": {"notes": ["By Löwdin's projections, Cl's p orbital along the axis of Vzz holds 1.87 electrons, and the two across it 1.80 each on average. These counts move charge from anions to cations, so they compare only between sites with like neighbours, and to about 0.03 electron. In our tests an imbalance of under 0.2 electron followed the gradient poorly.", "Where the asymmetry is near 1, Vzz's sign and axis say little."]}, "run_times": {"this_property": ["r²SCAN+rVV10 single point with electric field gradients (18 atoms, 75 k-points): 11 s on 16 vCPUs (Intel Xeon).", "r²SCAN+rVV10 single point (18 atoms, 75 k-points): 15 s on 16 vCPUs (Intel Xeon).", "Together these used 6.9 vCPU-minutes."]}}